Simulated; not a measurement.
{"formula": "Sc2CoRh", "space_group": "P4/mmm", "property": "orbital make-up of the electronic states", "method": {"name": "r²SCAN, with Löwdin's projections of the states", "program": "our DFT code", "known_error": "In our tests on 61 crystals, our DFT code and VASP agreed within 0.05 eV on a centre and 1 point on a share nine times in ten, but another choice of orbitals often changes a share by 10 to 60% of itself, and typically moves a centre by 0.1 eV, or by 0.3 for an early metal's d and 0.7 for a metal's p."}, "notes": ["Our DFT code projects the states on free atoms' orbitals, made orthogonal by Löwdin's method, and our own script averages over energy, so counts and shares are approximate.", "A shell's centre is the mean energy of the middle 80% of its filled states, over all its element's atoms, and its marks are the means around their 10% and 90% points. Its count includes its share of the bonds, so a formally empty shell has one too.", "Energies are from the Fermi level, and states are counted down to −12 eV, or −17 for Sc 3d. A shell may have gaps between its marks, so its centre is a mean and needn't be a level. Weight in a distant band can pull a mark far out, and the centre too.", "Densities of states are of both spins, and are converged to about 5%, except beside narrow peaks and in dips. Those at the Fermi level are averaged over about 0.1 eV, so beside a steep edge they take in its tail.", "The rest of the states lies in shells that aren't named, such as most elements' outer s, or in no orbital, as between the atoms. Most metals' empty p shells aren't projected on, so their neighbours' counts and shares take in part of that weight.", "The d shell of Sc is wide enough to take in part of the neighbours' states, so its weight in the filled states and at the Fermi level can be too high.", "The remaining notes are on the crystal's structure and ground state.", "r²SCAN puts the magnetic metals Cr, Fe and Co too low in energy beside many of their compounds, so one that has been made can seem unstable, most of all where that element is among its competing phases.", "r²SCAN can give a metal moments that are too large, or that the real one lacks, and can choose the wrong order."], "values": {"filled_shells": {"Sc 3d": {"electrons_per_atom": 1.9, "centre_eV": -2.07, "lower_mark_eV": -3.8, "upper_mark_eV": -0.6}, "Co 3d": {"electrons_per_atom": 7.9, "centre_eV": -1.73, "lower_mark_eV": -3.0, "upper_mark_eV": -0.8}, "Rh 4d": {"electrons_per_atom": 8.4, "centre_eV": -2.78, "lower_mark_eV": -3.8, "upper_mark_eV": -1.6}}, "states_at_the_fermi_level_per_eV_per_atom": 0.27, "mean_states_per_eV_per_atom_in_ranges_from_the_fermi_level": {"−1.5 to 0 eV": 1.01, "−0.3 to 0 eV": 0.25, "0 to 0.3 eV": 0.27, "0 to 1.5 eV": 0.57}, "shares_at_the_fermi_level_percent": {"Sc 3d": 38, "Rh 4d": 17, "Co 3d": 10, "the rest": 35}, "states_at_the_fermi_level_per_eV_per_atom_of_its_element": {"Sc 3d": 0.2, "Co 3d": 0.11, "Rh 4d": 0.18}}, "structure": {"cell": {"a": 4.514, "c": 3.165}, "sites": [["Sc", "2e", 0, 0.5, 0.5], ["Co", "1a", 0, 0, 0], ["Rh", "1c", 0.5, 0.5, 0]], "relaxed_in": "r²SCAN", "starting_structure": "a calculated one from the Alexandria database"}, "ground_state": {"method": "r²SCAN", "program": "our DFT code", "energy_above_hull_meV_per_atom": 3, "magnetic_order": "antiferromagnetic"}, "notes_on_the_results": {"notes": ["Within 1.5 eV of the Fermi level the density of states, per eV and atom and averaged over about 0.1 eV, is highest (1.83) at −0.90 eV. Within 1.5 eV of the Fermi level it is lowest (0.25) at −0.10 eV."]}, "run_times": {"this_property": ["Our DFT code, r²SCAN single point with density of states (8 atoms, 396 k-points, 2,541-point k-mesh for the density of states, spin-polarised): 23 s on 16 vCPUs (AMD EPYC)."]}}